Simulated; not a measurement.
{"formula": "Ag4OF2", "space_group": "C2/m", "property": "magnetic ground state among collinear orders", "method": {"name": "r²SCAN", "program": "dft", "known_error": "On oxides and halides that come out as metals without a U in our tests, it told rightly whether a magnet has a net moment or is an antiferromagnet in 25 of 44, and gave moments to 32 of 38 that have no magnetic order. Its competing phases and elements may have used any of our builds. Put on one zero, their energies agreed within 0.13 meV per atom in nine of ten, but about one magnetic run in fifty ended in another state."}, "notes": ["The moments are spins alone, and a site's is that within a sphere whose radius is about 0.4 of its atom's shortest bond.", "A label such as Ag2 counts that element's sites, in the structure's order.", "Without a U, r²SCAN can turn an insulating oxide or halide with moments into a metal."], "caution": "Some of these results are doubtful; see the notes after them.", "values": {"magnetic_order": "antiferromagnetic", "kind_of_order_is_decided_in_this_method": true, "net_moment_μB_per_formula_unit": 0.0, "site_moments_μB": {"Ag2": [0.05, -0.05], "O": [0.2, -0.2]}, "list_of_orders": [{"order": "the ground state's order (spins opposed in all of the O–O pairs at 5.55 Å, none at 6.65 Å and all at 6.68 Å)", "energy_meV_per_magnetic_atom": -6.0}, {"order": "spins opposed in all of the O–O pairs at 5.55 Å, all at 6.65 Å and none at 6.68 Å", "energy_meV_per_magnetic_atom": -4.0}, {"order": "spins opposed in none of the O–O pairs at 5.55 Å, all at 6.65 Å and all at 6.68 Å", "energy_meV_per_magnetic_atom": -2.0}, {"order": "parallel spins", "energy_meV_per_magnetic_atom": 0}]}, "structure": {"cell": {"a": 12.946, "b": 3.073, "c": 5.554, "beta": 115.11}, "sites": [["Ag", "4i", 0.1025, 0, 0.444], ["Ag", "4i", 0.3923, 0, 0.1025], ["O", "2a", 0, 0, 0], ["F", "4i", 0.2525, 0, 0.2594]], "relaxed_in": "r²SCAN", "starting_structure": "a calculated one from the Alexandria database"}, "ground_state": {"method": "r²SCAN", "program": "dft", "energy_above_hull_meV_per_atom": 52}, "notes_on_the_results": {"notes": ["By their coarse meshes of k-points, the list's energies can be several meV off.", "Spins are parallel out to 3.07 Å, and opposed in all of the O–O pairs at 5.55 Å and in none at 6.15 Å. The spins form alternating (001) layers, 5.0 Å apart. DFT often gives a metal weak moments that the real one lacks, so this one's may not be real.", "This is the lowest state found from eight collinear starts. The list's distances and energies, per O, are from rougher runs with fewer k-points, on the structure relaxed from parallel spins. With the full k-points, and relaxed only where that promised a gain, this state lies 5.1 meV per O below parallel spins. Relaxing this order promised next to no gain, so its structure is the one to which the parallel start relaxed. The list leaves out the state without moments, which lies at +11.8."]}}